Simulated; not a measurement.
{"formula": "Co(O2)F2", "space_group": "P2/c", "property": "magnetic ordering temperature, exchange couplings and magnons", "method": {"name": "r²SCAN+U+rVV10 (U = 2.3 eV on Co) fit to collinear orders' energies, with a classical Monte Carlo", "program": "The DFT code and UppASD 6.0.2", "known_error": "On oxides and fluorides with a U it was mostly too low, and came within a quarter of the measured ordering temperature for 7 of 9 in our first test but only 1 of 11 in a second, where it gave 0.1 to 2 times the measured one, and it was far too high for a ferromagnetic iodide."}, "notes": ["These values belong to the calculated collinear order, which may well not be the real one, and another order would have others.", "The couplings are from the energies of collinear orders, with the relaxed crystal held. 21 runs were made, in cells of up to 40 atoms. The k-meshes have 18 to 36 points.", "The Curie–Weiss temperature is much rougher than an ordering temperature, and can have the wrong sign where couplings compete.", "With the same couplings, quantum spins S would have mean-field and Curie–Weiss temperatures (S + 1)/S times as large as these classical ones.", "With a U the couplings and magnons may still be too strong. Classical spins order too low, which can hide that in the temperature.", "The remaining notes are on the crystal's structure and ground state.", "A non-collinear magnetic order, of which none was calculated, may be lower.", "In our tests on oxides, the gap in r²SCAN with a U missed measured ones by 0.5 eV on average, and was about as often too wide as too narrow.", "r²SCAN+U+rVV10 can choose the wrong magnetic order, or give one to a crystal that really has none."], "caution": "Some of these results are doubtful; see the notes after them.", "structure": {"cell": {"a": 7.943, "b": 3.14, "c": 5.45, "beta": 90.67}, "sites": [["Co", "2e", 0, 0.2494, 0.25], ["O", "4g", 0.4241, 0.3078, 0.2481], ["F", "4g", 0.1192, 0.25, 0.9187]], "relaxed_in": "r²SCAN+U+rVV10 (U = 2.3 eV on Co)", "starting_structure": "a calculated one from the Alexandria database"}, "values": {"neel_temperature_K": null}, "ground_state": {"method": "r²SCAN+U+rVV10", "program": "dft", "energy_above_hull_meV_per_atom": 8, "magnetic_order": "antiferromagnetic"}, "notes_on_the_results": {"notes": ["The fit is too poor for any of the figures below to be given as a value. Such a misfit comes from couplings of more than two spins, from orbitals that are filled differently in different orders, or from longer couplings than could be fitted.", "They are fitted to E = −Σ J e·e over pairs of unit vectors, so a positive J favours parallel spins. There are 8 couplings, out to 7.9 Å, which take in those of longer bonds. Of the couplings, 7 are too small to tell from none, and taken as none. The fit has no separate term for one bond within that reach, at 6.29 Å, so its coupling is either missing or taken in by others. The fit misses the energies by 260 meV per spin, where those energies span 1100 meV per spin. The spins are Co 1.0 μB, as their shares of the net moment when all are parallel.", "The chief couplings in meV, each with the first atom's number of such neighbours: Co–Co −93.7 (2 at 5.45 Å).", "All of one atom's couplings add up to: Co −187 meV.", "Cooled in UppASD, the model ends in a spiral or canted state, 190 meV per spin below this order. In that state the Co–Co pairs at 5.45 Å that are parallel in this order have a mean cosine of −1.00. The gain is under twice what the fit misses its own energies by, so it doesn't show which state is really lower.", "In a classical Monte Carlo (UppASD) it is disordered even at a twenty-fifth of the 725 K of mean field, so no ordering temperature or magnons are given. Its couplings of over a twentieth of the strongest join the spins only into chains. The Curie–Weiss temperature is −725 K for these classical spins.", "The remaining notes are on the crystal's structure and ground state.", "The crystal's relaxation began in space group P-1 with 5 atoms in the primitive cell, and didn't keep that symmetry.", "The crystal holds O₂ or O₃ units that are hardly reduced. They gain from oxygen's fitted energy without having reacted, so it looks more stable than it is."]}, "run_times": {"this_property": ["r²SCAN+U+rVV10 single point, 21 runs (spin-polarised): from 11 s (20 atoms, 36 k-points) to 39 s (40 atoms, 24 k-points) on 16 vCPUs (AMD EPYC), summing to 8.1 min.", "UppASD, classical Heisenberg Monte Carlo temperature scan with the model's ground state (4 spins and 4 couplings per cell, supercells of some thousands of spins): 27 s on 16 vCPUs (AMD EPYC).", "Together these used 2.3 vCPU-hours."]}}